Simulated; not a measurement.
{"formula": "Sr2Cu4AuSb3", "space_group": "P-4m2", "property": "relaxed structure and formation energy", "method": {"name": "r²SCAN", "program": "dft", "known_error": "On compounds other than oxides and halides in our tests, it missed measured formation enthalpies by 0.06 eV per atom and volumes by 1.6% on average. Its competing phases and elements may have used any of our builds. Put on one zero, their energies agreed within 0.13 meV per atom in nine of ten, but about one magnetic run in fifty ended in another state."}, "notes": ["A learned potential took the relaxation's first steps, and DFT finished it. No distortion of lower symmetry was looked for, except any that an order of spins or orbitals brings, so the crystal may be unstable against one.", "The values with spin–orbit coupling rest on a further run, with no atom moved. All the others leave it out.", "The hull is built from a list of measured and predicted phases of these elements, in the same method. Most of those were relaxed by a learned potential and then loosely by DFT, which in a few left the potential's cell as it was.", "In our tests the cohesive energies of 22 transition metals missed by 0.4 eV per atom on average, and a compound carries its elements' errors in proportion.", "The states at the Fermi level are averaged over about 0.1 eV.", "A label such as Cu1 counts that element's sites, in the structure's order.", "The formation energy is relative to fcc Sr (ferromagnetic in r²SCAN, unlike the real metal; the moments lower that metal by about 8 meV per Sr atom), fcc Cu, fcc Au and rhombohedral Sb.", "Our list of phases has no other structure of this formula, so none was compared."], "structure": {"cell": {"a": 4.508, "c": 10.603}, "sites": [["Sr", "2g", 0, 0.5, 0.2487], ["Cu", "1a", 0, 0, 0], ["Cu", "1b", 0.5, 0.5, 0], ["Cu", "2g", 0, 0.5, 0.6255], ["Au", "1c", 0.5, 0.5, 0.5], ["Sb", "1d", 0, 0, 0.5], ["Sb", "2g", 0, 0.5, 0.867]], "relaxed_in": "r²SCAN", "before_relaxation": {"source": "a calculated one from the Alexandria database", "space_group": "P-4m2", "cell": {"a": 4.492, "c": 10.885}, "sites": [["Sr", "2g", 0, 0.5, 0.2468], ["Cu", "1a", 0, 0, 0], ["Cu", "1b", 0.5, 0.5, 0], ["Cu", "2g", 0, 0.5, 0.6313], ["Au", "1c", 0.5, 0.5, 0.5], ["Sb", "1d", 0, 0, 0.5], ["Sb", "2g", 0, 0.5, 0.8675]]}}, "values": {"formation_energy_eV_per_atom": -0.509, "energy_above_hull_meV_per_atom": 49, "cohesive_energy_eV_per_atom": 3.53, "band_gap_eV": 0.0, "states_at_fermi_level_per_eV_per_atom": 0.26, "unenhanced_sommerfeld_coefficient_mJ_per_K2_per_mol_of_atoms": 0.62, "density_g_per_cm3": 7.64, "volume_Å3_per_atom": 21.55, "magnetic_order": "none", "formation_energy_with_spin_orbit_eV_per_atom": -0.507, "band_gap_with_spin_orbit_eV": 0.0, "states_at_fermi_level_with_spin_orbit_per_eV_per_atom": 0.26, "dimensions_of_bonding": 3, "is_polar": false, "nearest_neighbours_Å": {"Cu–Sb": 2.56, "Cu–Au": 2.62, "Sr–Sb": 3.42}, "neighbours": {"Sr": "6 Sb (4 at 3.42 and 2 at 3.49 Å), 8 Cu (4 at 3.46 and 4 at 3.47 Å) and 2 Au at 3.49 Å [1 more Sb at 4.05 Å]", "Cu1 and Cu2": "4 Sb at 2.66 Å, 4 Cu at 3.19 Å and 4 Sr at 3.47 Å", "Cu3": "3 Sb (1 at 2.56 and 2 at 2.62 Å), 2 Au at 2.62 Å and 4 Sr at 3.46 Å", "Au": "4 Cu at 2.62 Å, 4 Sb at 3.19 Å and 4 Sr at 3.49 Å [distorted cuboctahedron]", "Sb1": "4 Cu at 2.62 Å, 4 Au at 3.19 Å and 4 Sr at 3.49 Å [distorted cuboctahedron]", "Sb2": "5 Cu (1 at 2.56 and 4 at 2.66 Å) and 4 Sr at 3.42 Å [1 more Sr at 4.05 Å]"}, "lowest_mixture_of_other_formulas": [{"formula": "SrCu2Sb2", "space_group": "P4/nmm", "share_of_atoms": 0.5, "formation_energy_eV_per_atom": -0.503, "structure_is_from": "the Materials Project"}, {"formula": "SrAuSb", "space_group": "P6_3/mmc", "share_of_atoms": 0.3, "formation_energy_eV_per_atom": -1.019}, {"formula": "Cu", "share_of_atoms": 0.2}], "energy_above_that_mixture_meV_per_atom": 49}, "notes_on_the_results": {"notes": ["No lower state came from starting with parallel spins."]}, "run_times": {"relaxation_and_ground_state": ["The learned potential PET-MAD, first guess at the structure, which DFT may not use (10 atoms): 14 s on 4 vCPUs (AMD EPYC).", "r²SCAN single point, 5 runs (10 atoms): from 15 s (144 k-points, light settings) to 29 s (384 k-points) on 4 vCPUs (AMD EPYC), summing to 1.8 min.", "r²SCAN relaxation, 2 runs (10 atoms, 5 steps): 12 s (196 k-points) and 19 s (384 k-points) on 16 vCPUs (AMD EPYC).", "r²SCAN single point with band energies (10 atoms, 196 k-points, bands at 121 k-points): 14 s on 16 vCPUs (AMD EPYC).", "r²SCAN single point with density of states (10 atoms, 147 k-points, 1,176-point k-mesh for the density of states): 15 s on 16 vCPUs (AMD EPYC).", "r²SCAN+SOC single point with density of states (10 atoms, 147 k-points, 1,176-point k-mesh for the density of states): 53 s on 16 vCPUs (AMD EPYC).", "Together these used 38 vCPU-minutes."]}}